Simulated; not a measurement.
{"formula": "VCoPd", "space_group": "C2/m", "property": "magnetic moments under pressure", "method": {"name": "r²SCAN, from cells of slightly less and more volume with the shape and atoms relaxed, at 0 K", "program": "dft", "known_error": "In our tests of r²SCAN on three strongly magnetic metals, the net moment's fall with pressure was within 12% of the measured one in two of them, but three times too small in YFe₂, and in 29 crystals whose d ln m/d ln V was 1 or more, another meta-GGA found no magnetic order in half, and typically differed by a factor of two in the rest."}, "notes": ["The remaining notes are on the crystal's structure and ground state.", "r²SCAN puts the magnetic metals Cr, Fe and Co too low in energy beside many of their compounds, so one that has been made can seem unstable, most of all where that element is among its competing phases.", "r²SCAN can give a metal moments that are too large, or that the real one lacks, and can choose the wrong order."], "values": {"log_moment_slope_with_log_volume": 1.51, "hydrostatic_bulk_modulus_GPa": 203}, "structure": {"cell": {"a": 8.938, "b": 2.851, "c": 6.475, "beta": 110.31}, "sites": [["V", "4i", 0.0208, 0, 0.2396], ["Co", "4i", 0.3471, 0, 0.9603], ["Pd", "4i", 0.3337, 0, 0.3895]], "relaxed_in": "r²SCAN", "starting_structure": "a calculated one from the Alexandria database"}, "ground_state": {"method": "r²SCAN", "program": "dft", "energy_above_hull_meV_per_atom": 45, "magnetic_order": "antiferromagnetic"}, "notes_on_the_results": {"notes": ["With 2% less and more volume (steps of 0.02 in ln V), and the shape and atoms relaxed, in the same magnetic order, the pressure changes by +4.25 and −3.86 GPa, which is a bulk modulus of 203 GPa. Each 1% of volume changes a by 0.28%, b by 0.49% and c by 0.21%, and the angles too.", "The integral of the spin density's size, which is 0.67 μB per atom, changes by −3.03% when squeezed and by +3.03% when stretched, so d ln m/d ln V is 1.51."]}, "run_times": {"this_property": ["r²SCAN relaxation in a fixed cell, 7 runs (12 atoms, 588 k-points, spin-polarised): from 52 s (2 steps) to 2.5 min (3 steps) on 16 vCPUs (Intel Xeon), summing to 11 min."]}}